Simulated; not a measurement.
{"formula": "MgZn2N2", "space_group": "P-3m1", "property": "point defect", "of": {"defect": "Zn on N's site"}, "method": {"name": "r²SCAN supercell at one k-point, searched from several starting structures in PBEsol, relaxed in VASP, given its energies by single points in our DFT code, corrected for its size, and set against HSE06's band edges", "program": "VASP 6.6.1 for the supercells' structures, with our DFT code for their energies, our DFT code for the band edges and the permittivity, and pydefect 0.10.1 for the correction", "known_error": "This sort of defect wasn't checked systematically, but donors' levels deeper than 0.1 eV were 0.4 eV from measured ones on average, and anion vacancies' 0.6 eV; formation energies were 0.5 eV off for Schottky and Frenkel pairs, nearly all in halides, and a like calculation of neutral oxygen vacancies was 0.8 eV off. All those tests but the oxygen vacancies' had VASP's energies for the supercells, and not our DFT code's. The cells weren't relaxed again in our DFT code, which would usually change the energies only slightly. A capture's relaxation and emission peak are more sensitive to that."}, "notes": ["Charges from +3 to −3 were calculated, in a supercell of 90 atoms whose images lie 9.9 Å apart. There, at one mean-value k-point, away from Γ, VASP relaxed 24 defect structures with PBEsol, and then, with r²SCAN, the best at each charge that the defect held. A relaxation stops, often at its first step in the second functional, once it is predicted to gain under 4 meV more in the first or 8 meV in the second, and that gain is counted. One that runs out of steps may have up to 50 meV left. The size correction (after Kumagai and Oba) uses a static permittivity of 18 to 59 by axis."], "caution": "Some of these results are doubtful; see the notes after them.", "structure": {"cell": {"a": 3.309, "c": 5.73}, "sites": [["Mg", "1a", 0, 0, 0], ["Zn", "2d", "1/3", "2/3", 0.3476], ["N", "2d", "1/3", "2/3", 0.7665]], "relaxed_in": "r²SCAN", "starting_structure": "a calculated one from the Alexandria database"}, "values": {"host_band_gap_eV": 1.45, "stable_charges": [3, 2, 1, 0], "further_charges_may_be_stable": true, "transition_levels": [{"charges": "+3/+2", "above_valence_band_eV": 1.11, "below_conduction_band_eV": 0.34}, {"charges": "+2/+1", "above_valence_band_eV": 1.28, "below_conduction_band_eV": 0.17}, {"charges": "+1/0", "above_valence_band_eV": null, "below_conduction_band_eV": null}], "formation_energy_with_fermi_level_at_valence_band_top_eV": {"+3": 0.74, "+2": 1.85, "+1": 3.14, "0": null}, "formation_energy_with_fermi_level_in_mid_gap_eV": null, "growth_for_these_energies": {"chemical_potentials_from_elements_at_0_K_eV": {"Zn": 0.0, "N": -0.07}, "in_equilibrium_with": ["the phases into which the crystal would decompose, in its place", "elemental Zn", "solid Zn₃N₂ from the Materials Project"]}, "unpaired_electrons": {"+3": 0, "+2": 1, "+1": null}, "capture_of_a_carrier": {"charge_before": 2, "captures": "hole", "zero_phonon_line_eV": 1.11, "relaxation_energy_eV": 0.48, "mean_phonon_energy_meV": 40, "huang_rhys_factor": 12.0, "classical_barrier_to_nonradiative_capture_eV": 0.21, "emission_peak_if_radiative_eV": 0.63, "emission_width_at_300_K_eV": 0.41}}, "ground_state": {"method": "r²SCAN", "program": "our DFT code", "energy_above_hull_meV_per_atom": 30, "magnetic_order": "none"}, "notes_on_the_results": {"notes": ["Aligned by the mean electrostatic potential, HSE06's valence-band top lies 0.64 eV below r²SCAN's, and its conduction-band bottom 0.10 eV above r²SCAN's, whose gap is 0.71 eV with the supercell's settings. Unless it is said below, a deep level stays put while those edges move, so its depth changes by that edge's shift.", "The formation energies and levels are from single points in our DFT code with r²SCAN, at the same k-point, on the structures that VASP relaxed: the perfect cell's and the defect's at charges of +3, +2, +1, 0, −1, −2 and −3. The elements' energies are our DFT code's too, as the chemical potentials are. The structures, the spins, the orbitals that decide which states count, the band masses and the relaxation that follows a capture are VASP's. So are r²SCAN's own gap and band edges above.", "The level (+1/0) isn't settled: at a charge of 0, not every starting structure settled in the search for a distortion that traps its electron. It isn't known whether the defect can turn negative.", "At a charge of +1, it has 5 Zn at 2.37 to 2.49 Å and 3 Mg at 2.55 to 2.64 Å, where N had 4 Zn at 2.02 to 2.40 Å and 3 Mg at 2.33 Å, and one Zn atom has moved 0.7 Å towards the defect's site. At a charge of +2, with one unpaired electron and 33% of the atoms' spin on two Zn, it has 5 Zn at 2.39 to 2.75 Å and 3 Mg at 2.59 to 2.64 Å, where N had 4 Zn at 2.02 to 2.40 Å and 3 Mg at 2.33 Å. At a charge of +3, it has 4 Zn at 2.41 to 2.55 Å and 3 Mg at 2.64 Å, where N had 4 Zn at 2.02 to 2.40 Å and 3 Mg at 2.33 Å.", "By these energies the crystal can't form from N₂ at 1000 K and 1 bar (−1.03 eV for N), so, of the growths that its competing phases allow, the one that needs the least of that gas is taken, whether or not it is the best. These energies put the crystal 30 meV per atom above its competing phases of other formulas, so it is taken as level with them, which narrows the chemical potentials' range or fixes them.", "At a charge of +2 the defect can capture a hole from the valence-band top, which frees 1.11 eV. The atoms then move, by 3.8 amu^½ Å in mass-weighted distance, and give 0.48 eV to phonons, so the emission peaks at 0.63 eV. Of that relaxation, 0.19 eV is the correction for the cell's size, mostly for the ions' polarisation beyond it. The motion and its forces are only those within the cell. By the forces that set off that motion, the phonons' mean energy is 40 meV, and so the Huang–Rhys factor is 12. That makes the band 0.33 eV wide at half its height in the cold, and 0.41 eV at 300 K. The two states' parabolas cross 0.21 eV up, which is the classical barrier to capture without light. Any error in HSE06's gap passes into these energies. Stiff modes rule the phonons' mean energy, so the Huang–Rhys factor is a lower bound. In our tests in GaN, this method's emission peaks were 0.15 to 0.9 eV too low.", "The spin isn't settled, since with two unpaired electrons the charge of +1 lies only about 0.10 eV higher than with none.", "These further numbers aren't settled. By r²SCAN's own states, at +3, +2, +1, 0, −1, −2 and −3, (+1/0) lies 0.13 eV inside the conduction band.", "These numbers aren't settled, and are only for information. With the Fermi level at the valence-band top, the formation energy came out at 4.58 eV or less at a charge of 0. A bound isn't a run's energy, but that of the next charge with a weakly bound carrier added. In mid-gap the formation energy came out at 2.92 eV.", "With the Fermi level at the valence-band top, the formation energy is 6.63 eV at a charge of −1, 8.92 eV at −2 and 11.59 eV at −3. By these runs those charges are never stable, and in a larger cell the defect may not keep them.", "The charge +2 is stable by only 0.08 eV, which is within this method's error, so it may not be stable at all. No charge more positive than +3 was calculated, though it may reach one, so a level may be missing, and the formation energy too high. Each charge's spin was chosen at a k-point that splits degenerate levels, and in PBEsol unless another came close there, so a higher one may be the true one. Only the nearest neighbours are listed, so longer bonds may be left out.", "The remaining notes are on the crystal's structure and ground state.", "At its size, the gap in r²SCAN is typically 20 to 40% too narrow, by our tests, and can be under half the real one."]}, "run_times": {"this_property": ["Our DFT code, r²SCAN single point (5 atoms, 196 k-points): 4 s on 4 vCPUs (AMD EPYC).", "Our DFT code, HSE06 single point (5 atoms, 320 k-points): 12 s on 16 vCPUs (AMD EPYC).", "Our DFT code, r²SCAN single point with band energies (5 atoms, 375 k-points, bands at 4 k-points): 5 s on 4 vCPUs (AMD EPYC).", "Our DFT code, r²SCAN DFPT Γ-point phonons, permittivity and Born charges with their ground state (5 atoms, 847 k-points, further k-points of its own for the field's response): 34 s on 4 vCPUs (Intel Xeon 6975P-C).", "pydefect, finite-size charge corrections, 38 runs: 2 to 3 s each on 4 vCPUs (AMD EPYC), summing to 95 s.", "Our DFT code, r²SCAN single point, 8 runs (90 atoms, 1 k-point): from 44 s (charged cell) to 2.2 min (spin-polarised) on 4 vCPUs (Intel Xeon), summing to 9.5 min.", "Its runs, timed or not, include those on the perfect crystal, and any on an element, but not those behind its hull of competing phases."]}}